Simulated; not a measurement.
{"formula": "K2IrCl5·H2O", "space_group": "Pnma", "property": "Bader charges", "method": {"name": "r²SCAN, with Bader's analysis of the density", "program": "our DFT code", "known_error": "In our tests on over 100 crystals, our DFT code's and VASP's mean charges of an element differed by 0.01 e in the median, and by about 0.3 e at most, in perchlorates, where our DFT code's match a calculation with all the electrons."}, "notes": ["A Bader charge is not an oxidation state: in a salt it's usually smaller, and in an alloy it also counts how the atoms share the space.", "Our own script averages the atoms' charges, and gives any maximum of the density on a bond between two like atoms of a non-metal or metalloid to those atoms.", "The values leave out spin–orbit coupling.", "The remaining notes are on the crystal's structure and ground state.", "In our tests on compounds of Rh, Ir, Pd, Pt or Au with oxygen or a halogen, the gap in r²SCAN was typically 30 to 50% narrower than HSE06's, which may itself be too wide.", "With spin–orbit coupling a gap in r²SCAN is usually too narrow, so it needn't be nearer the real one than the gap without."], "caution": "The crystal's structure or ground state is in some doubt; see the notes after the results.", "structure": {"cell": {"a": 13.592, "b": 9.084, "c": 7.57}, "sites": [["K", "8d", 0.1546, 0.0019, 0.1203], ["Ir", "4c", 0.3966, 0.25, 0.1971], ["O", "4c", 0.028, 0.25, 0.4439], ["H", "8d", 0.0383, 0.1634, 0.5191], ["Cl", "4c", 0.2529, 0.25, 0.3647], ["Cl", "4c", 0.3055, 0.25, 0.9304], ["Cl", "4c", 0.4908, 0.25, 0.4589], ["Cl", "8d", 0.101, 0.0094, 0.6998]], "relaxed_in": "r²SCAN", "starting_structure": "a calculated one from the Materials Project"}, "values": {"mean_charges_e": {"K": 0.88, "Ir": 1.12, "O": -1.16, "H": 0.62, "Cl": -0.59}, "mean_basin_volumes_Å3": {"K": 21.6, "Ir": 14.7, "O": 15.8, "H": 2.1, "Cl": 31.1}}, "ground_state": {"method": "r²SCAN", "program": "our DFT code", "energy_above_hull_meV_per_atom": 0, "magnetic_order": "none"}, "notes_on_the_results": {"notes": ["The remaining notes are on the crystal's structure and ground state.", "The ground state's band edges weren't searched for again with spin–orbit coupling, so its gap with that may be too wide."]}, "run_times": {"this_property": ["Our DFT code, r²SCAN single point with Bader charges (44 atoms, 48 k-points): 29 s on 16 vCPUs (AMD EPYC)."]}}